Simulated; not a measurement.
{"material": "amorphous SiO₂/largely crystalline HfO₂ with an oxide layer of 75% Be and 25% Ga", "family": "dipole layers between amorphous silica and largely crystalline hafnia", "design": {"dopant": "Ga", "codopant": "Be", "share": 75}, "added_cations_1e14_per_cm2": {"Be": 5.44, "Ga": 1.81}, "method": "Learned potentials made this structure. NEP89 quenched the two films, and PET-MAD relaxed them, and then, with every mass set to 25 u, melted the middle of the stack at 5000 K, held it at 3200 K for 4.5 ps, cooled it to 1400 K in 9 ps and then to 100 K, and relaxed it. r²SCAN at 500 eV (PAW, Γ point, dipole correction) then relaxed it for up to 12 steps, towards 0.12 eV/Å. Atoms tagged 0 stayed where the potentials put them, and those tagged 2 moved as one body. The undoped stacks' and crystalline oxides' values were calculated beforehand in the DFT code, with the same PAW files. A threshold shift is the vacuum step of a blank, which is the same stack with a layer of HfO₂, less this stack's.", "check_against_measurements": "This method missed its check: for six elements, differences between mean shifts were 0.32 V off, where 0.25 was allowed and predicting no change gives 0.44. That supports a large change's direction, and not its size. The other quantities are unchecked. No measured shift was compared for Be. No measured shift was compared for Ga.", "limits": "There is no silicon channel, gate metal or fixed charge, and the layer was put at the interface by hand. The potentials have no explicit long-range electrostatics. PET-MAD's energies favour large dipoles more than r²SCAN's do, so it probably exaggerates differences between layers. The slab's free faces can set its gap. The melt's height is fixed by an assumed volume for each oxide, which the added thickness mostly repeats.", "note": "This is one small glass. Its step scatters from glass to glass by 0.6 to 1.2 V, depending on the layer, so only the mean of many is a prediction. A state's shares are as the DFT code divides it among the atoms, and another division would give other shares.", "zero_of_the_shifts": "The blank only adds HfO₂ to HfO₂, which should shift nothing, yet its vacuum step lies 0.26 ± 0.05 V from that of the stack with no layer, for an unknown cause. So the zero of these shifts is unsure by about that much, and those from the blank were mostly more negative than the measured ones.", "threshold_shift_of_all_cells_V": {"mean": 0.144, "standard_error": 0.078, "cells": 127, "mean_from_the_stack_with_no_layer": 0.412}, "r2SCAN": {"vacuum_step_hafnia_less_silica_eV": -2.982, "slab_gap_eV": 3.172, "highest_filled_state_shares": {"O": 0.94, "Si": 0.01, "Hf": 0.03, "Ga": 0.0, "Be": 0.01}, "lowest_empty_state_shares": {"O": 0.4, "Si": 0.0, "Hf": 0.6, "Ga": 0.0, "Be": 0.0}, "threshold_shift_V": 1.28, "largest_force_left_eV_per_angstrom": 0.082, "dopants": {"Be": {"effective_coordination_number": 3.2, "oxygen_bond_angstrom": 1.576, "share_of_its_oxygens_on_Si": 0.44, "share_of_its_oxygens_on_Hf": 0.67}, "Ga": {"effective_coordination_number": 3.51, "oxygen_bond_angstrom": 1.841, "share_of_its_oxygens_on_Si": 0.43, "share_of_its_oxygens_on_Hf": 0.71}}, "Si_O_Si_bridges": 36, "oxygens_on_one_Si": 24, "O_O_bonds": 0}, "structure_from_the_learned_potentials": {"cell_angstrom": [10.5, 10.5, 28.0], "elements": "O O O O O Si Si Si Si O Si Si O O O O O O O O Si Si O O Si Si O O O O Si O O Si Si O O Si O O Si Si Si Si O Si O O O O O O Si Si O O O Si O O O O O Si O O O O O Si O O Hf O Hf Hf Hf Hf O O O O O O O O O O O Hf O O O O O O O O O O O O O O Hf Hf Hf O O O O O Hf Hf Hf O O O O O Hf Hf Hf Hf Hf Hf O Hf O Hf Hf O O O O O Hf Hf O O Hf O O O Ga O Be O Be O Ga Be Be O Be O O O O Be O", "tags": "01101001111001001110010101100011110000111111101110000111000000000011100122111121112121122122212112121221121221212121121212212222112211112122211211111111111111111", "positions_angstrom": [[1.5, 6.109, 8.702], [9.331, 2.804, 14.663], [7.58, 10.092, 11.913], [9.453, 1.032, 5.375], [6.099, 8.754, 14.058], [4.208, 8.184, 6.38], [9.647, 2.476, 6.17], [1.242, 6.191, 13.762], [9.089, 0.017, 11.496], [4.498, 10.483, 11.263], [7.998, 4.864, 9.554], [3.072, 6.487, 8.569], [7.533, 4.379, 8.071], [10.12, 4.91, 17.263], [8.498, 3.562, 5.756], [2.8, 2.696, 7.694], [2.346, 1.246, 10.069], [1.418, 2.952, 14.788], [5.51, 6.691, 12.517], [9.347, 2.106, 7.733], [7.524, 4.675, 6.485], [0.07, 3.541, 18.073], [7.769, 8.031, 7.814], [7.786, 0.961, 14.561], [6.704, 9.218, 7.844], [0.018, 6.596, 8.995], [7.578, 6.35, 14.102], [3.265, 4.152, 5.61], [8.193, 6.123, 6.1], [9.105, 8.671, 5.574], [0.789, 8.374, 11.432], [9.576, 1.174, 12.58], [9.223, 0.46, 9.917], [9.395, 1.221, 14.185], [9.963, 10.041, 5.886], [0.976, 9.902, 5.367], [5.645, 8.907, 6.659], [2.952, 1.328, 8.559], [6.464, 1.45, 10.146], [1.123, 7.249, 12.543], [6.912, 5.452, 15.192], [2.798, 0.213, 11.276], [6.486, 2.8, 11.076], [2.494, 2.953, 15.918], [6.775, 3.832, 15.263], [2.338, 2.895, 6.138], [6.817, 6.836, 19.009], [3.679, 6.616, 10.041], [7.002, 6.054, 9.98], [3.351, 7.867, 7.733], [0.69, 3.065, 6.005], [9.98, 10.101, 7.509], [4.397, 5.188, 6.248], [5.448, 0.215, 9.93], [6.005, 9.305, 9.335], [2.094, 9.258, 11.026], [5.934, 4.643, 6.045], [2.359, 10.478, 5.982], [3.961, 5.355, 7.816], [3.424, 9.337, 5.56], [2.252, 0.192, 7.614], [2.692, 1.472, 5.387], [4.458, 0.77, 8.822], [8.807, 7.499, 6.707], [10.143, 7.243, 7.57], [4.354, 6.725, 5.633], [0.122, 7.702, 10.133], [9.533, 5.393, 9.44], [7.845, 3.612, 10.598], [9.003, 0.622, 8.29], [7.481, 0.161, 7.86], [10.103, 9.336, 11.935], [3.958, 5.132, 22.204], [5.108, 3.38, 22.629], [8.156, 8.755, 18.467], [5.688, 3.047, 17.139], [0.202, 7.003, 17.164], [0.305, 0.009, 17.091], [10.358, 3.39, 22.633], [4.082, 8.178, 16.583], [4.96, 4.989, 17.47], [4.055, 3.121, 18.68], [2.666, 3.388, 22.58], [1.687, 10.387, 18.856], [5.428, 5.132, 20.815], [2.754, 9.15, 14.392], [9.303, 6.936, 18.692], [5.427, 8.633, 20.812], [10.354, 10.389, 22.628], [5.566, 6.969, 17.35], [7.912, 10.388, 22.578], [7.954, 8.637, 20.621], [5.429, 1.635, 20.81], [4.577, 0.332, 14.396], [2.663, 10.385, 22.575], [1.029, 7.08, 15.196], [4.092, 3.196, 15.49], [2.707, 1.64, 20.62], [10.269, 2.07, 17.45], [2.705, 8.639, 20.616], [9.588, 8.672, 16.941], [5.105, 10.384, 22.625], [5.102, 6.882, 22.628], [7.562, 2.155, 16.82], [5.271, 5.83, 10.877], [1.293, 10.39, 21.102], [3.369, 1.239, 18.576], [7.956, 5.136, 20.623], [10.354, 6.886, 22.629], [6.513, 8.855, 17.305], [7.911, 6.89, 22.579], [5.112, 1.158, 17.374], [6.546, 3.384, 21.103], [8.336, 1.719, 18.576], [1.296, 3.39, 21.105], [4.303, 9.925, 18.747], [4.079, 6.884, 18.78], [7.958, 1.639, 20.622], [6.927, 0.056, 19.002], [7.915, 3.388, 22.58], [3.216, 4.959, 18.546], [3.956, 8.633, 22.201], [9.206, 8.637, 22.206], [8.214, 5.256, 18.561], [6.542, 6.884, 21.104], [9.209, 5.136, 22.207], [2.662, 6.889, 22.571], [3.961, 1.634, 22.204], [1.543, 6.835, 18.675], [6.345, 0.338, 13.305], [6.544, 10.385, 21.103], [0.177, 8.639, 20.816], [2.428, 4.542, 16.644], [9.31, 3.523, 19.127], [9.378, 10.467, 18.556], [6.81, 3.448, 18.886], [9.21, 1.639, 22.208], [2.918, 8.53, 18.413], [0.179, 1.643, 20.817], [2.707, 5.134, 20.618], [1.291, 6.888, 21.1], [1.573, 8.835, 16.824], [2.46, 0.776, 12.713], [0.177, 5.138, 20.814], [3.81, 5.054, 15.141], [1.45, 3.617, 18.912], [3.107, 0.106, 13.866], [0.15, 5.052, 13.787], [7.843, 2.606, 15.289], [5.262, 3.842, 10.887], [4.545, 9.011, 14.966], [0.13, 3.676, 14.368], [1.84, 8.41, 15.313], [5.337, 6.09, 15.301], [5.726, 10.241, 17.979], [10.334, 0.342, 15.174], [2.795, 5.697, 13.844], [7.417, 5.854, 16.736], [6.421, 2.186, 12.569], [6.466, 7.307, 13.498], [2.334, 1.612, 16.858]]}, "structure_after_r2SCAN": {"cell_angstrom": [10.5, 10.5, 28.0], "elements": "O O O O O Si Si Si Si O Si Si O O O O O O O O Si Si O O Si Si O O O O Si O O Si Si O O Si O O Si Si Si Si O Si O O O O O O Si Si O O O Si O O O O O Si O O O O O Si O O Hf O Hf Hf Hf Hf O O O O O O O O O O O Hf O O O O O O O O O O O O O O Hf Hf Hf O O O O O Hf Hf Hf O O O O O Hf Hf Hf Hf Hf Hf O Hf O Hf Hf O O O O O Hf Hf O O Hf O O O Ga O Be O Be O Ga Be Be O Be O O O O Be O", "tags": "01101001111001001110010101100011110000111111101110000111000000000011100122111121112121122122212112121221121221212121121212212222112211112122211211111111111111111", "positions_angstrom": [[1.5, 6.109, 8.702], [9.388, 3.088, 14.585], [7.605, 10.255, 11.956], [9.453, 1.032, 5.375], [6.064, 8.984, 13.963], [4.208, 8.184, 6.38], [9.647, 2.476, 6.17], [1.264, 6.501, 13.838], [9.106, 0.157, 11.499], [4.52, 10.584, 11.29], [7.995, 4.933, 9.529], [3.072, 6.487, 8.569], [7.533, 4.379, 8.071], [10.196, 5.366, 17.291], [8.498, 3.562, 5.756], [2.8, 2.696, 7.694], [2.352, 1.333, 10.062], [1.515, 3.268, 14.755], [5.547, 6.743, 12.553], [9.347, 2.106, 7.733], [7.524, 4.675, 6.485], [0.154, 3.988, 18.072], [7.769, 8.031, 7.814], [7.827, 1.245, 14.581], [6.704, 9.218, 7.844], [0.038, 6.648, 9.006], [7.702, 6.752, 14.067], [3.265, 4.152, 5.61], [8.193, 6.123, 6.1], [9.105, 8.671, 5.574], [0.801, 8.524, 11.402], [9.597, 1.339, 12.563], [9.222, 0.537, 9.916], [9.421, 1.49, 14.157], [9.963, 10.041, 5.886], [0.976, 9.902, 5.367], [5.645, 8.907, 6.659], [2.952, 1.328, 8.559], [6.448, 1.523, 10.156], [1.123, 7.459, 12.566], [7.042, 5.856, 15.161], [2.829, 0.35, 11.284], [6.477, 2.906, 11.032], [2.569, 3.364, 15.9], [6.876, 4.235, 15.221], [2.338, 2.895, 6.138], [6.899, 7.274, 18.988], [3.671, 6.65, 10.045], [6.982, 6.121, 9.938], [3.351, 7.867, 7.733], [0.69, 3.065, 6.005], [9.98, 10.101, 7.509], [4.397, 5.188, 6.248], [5.46, 0.259, 9.935], [6.024, 9.34, 9.356], [2.122, 9.4, 11.064], [5.934, 4.643, 6.045], [2.359, 10.478, 5.982], [3.961, 5.355, 7.816], [3.424, 9.337, 5.56], [2.252, 0.192, 7.614], [2.692, 1.472, 5.387], [4.458, 0.77, 8.822], [8.807, 7.499, 6.707], [10.143, 7.243, 7.57], [4.354, 6.725, 5.633], [0.185, 7.794, 10.114], [9.523, 5.479, 9.475], [7.846, 3.696, 10.589], [9.003, 0.622, 8.29], [7.481, 0.161, 7.86], [10.111, 9.472, 11.916], [4.05, 5.591, 22.191], [5.2, 3.84, 22.616], [8.226, 9.205, 18.444], [5.775, 3.49, 17.118], [0.27, 7.451, 17.191], [0.388, 0.444, 17.095], [10.449, 3.85, 22.62], [4.136, 8.555, 16.573], [4.999, 5.421, 17.412], [4.142, 3.568, 18.683], [2.757, 3.848, 22.566], [1.778, 10.83, 18.857], [5.52, 5.591, 20.802], [2.764, 9.475, 14.372], [9.376, 7.393, 18.707], [5.519, 9.093, 20.799], [10.446, 10.849, 22.615], [5.647, 7.389, 17.329], [8.004, 10.847, 22.565], [8.046, 9.097, 20.608], [5.52, 2.094, 20.797], [4.618, 0.627, 14.401], [2.755, 10.844, 22.562], [1.057, 7.454, 15.23], [4.176, 3.606, 15.482], [2.799, 2.1, 20.607], [10.358, 2.52, 17.44], [2.797, 9.098, 20.603], [9.65, 9.116, 16.946], [5.197, 10.843, 22.612], [5.194, 7.341, 22.614], [7.653, 2.591, 16.799], [5.283, 5.918, 10.876], [1.385, 10.849, 21.089], [3.465, 1.684, 18.567], [8.048, 5.595, 20.61], [10.445, 7.346, 22.616], [6.576, 9.294, 17.292], [8.003, 7.35, 22.565], [5.207, 1.613, 17.38], [6.638, 3.844, 21.09], [8.423, 2.17, 18.559], [1.388, 3.85, 21.091], [4.393, 10.358, 18.722], [4.171, 7.314, 18.773], [8.049, 2.099, 20.609], [7.002, 0.51, 18.986], [8.007, 3.847, 22.567], [3.283, 5.391, 18.516], [4.047, 9.092, 22.188], [9.298, 9.096, 22.193], [8.307, 5.696, 18.55], [6.634, 7.343, 21.091], [9.301, 5.596, 22.194], [2.753, 7.348, 22.558], [4.053, 2.093, 22.191], [1.624, 7.289, 18.694], [6.393, 0.568, 13.312], [6.636, 10.845, 21.09], [0.269, 9.098, 20.803], [2.458, 4.89, 16.664], [9.402, 3.963, 19.135], [9.46, 10.919, 18.555], [6.897, 3.904, 18.866], [9.301, 2.098, 22.194], [3.013, 8.96, 18.392], [0.271, 2.102, 20.803], [2.798, 5.593, 20.605], [1.383, 7.347, 21.087], [1.637, 9.256, 16.822], [2.502, 1.03, 12.675], [0.269, 5.597, 20.801], [3.985, 5.434, 15.062], [1.52, 4.059, 18.933], [3.149, 0.425, 13.853], [0.172, 5.37, 13.928], [7.915, 2.968, 15.247], [5.244, 3.936, 10.854], [4.548, 9.295, 14.905], [0.202, 3.952, 14.363], [1.84, 8.797, 15.312], [5.468, 6.499, 15.279], [5.805, 10.686, 17.958], [10.401, 0.694, 15.183], [2.829, 6.056, 13.91], [7.512, 6.252, 16.722], [6.444, 2.379, 12.56], [6.483, 7.547, 13.423], [2.43, 2.031, 16.862]]}, "run_times": ["melt and quench of 2 cells with the learned potential PET-MAD, 64 runs (161 atoms): 1,880 to 5,848 s each on 4 vCPUs (AMD EPYC, Intel Xeon).", "r²SCAN relaxation, 127 runs (161 atoms): 128 to 845 s each on 16 vCPUs (AMD EPYC, Intel Xeon).", "HSE06 single point, 4 runs (161 atoms): 317 to 617 s each on 16 vCPUs (AMD EPYC)."]}